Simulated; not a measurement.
{"formula": "MnCoAs2", "space_group": "Pmc2_1", "property": "altermagnetism and spin splitting", "method": {"name": "r²SCAN", "program": "dft", "known_error": "Its classing of a given order agreed with a second analysis for all 137 antiferromagnets in our tests, so it is as sure as the calculated order and structure."}, "notes": ["The remaining notes are on the crystal's structure and ground state.", "r²SCAN puts the magnetic metals Cr, Fe and Co too low in energy beside many of their compounds, so one that has been made can seem unstable, most of all where that element is among its competing phases.", "r²SCAN can give a metal moments that are too large, or that the real one lacks, and can choose the wrong order."], "values": {"is_altermagnet": false, "largest_spin_moment_within_a_sphere_μB": 3.26, "best_other_order_less_best_altermagnet_meV_per_magnetic_atom": -18}, "structure": {"cell": {"a": 3.57, "b": 6.181, "c": 5.337}, "sites": [["Mn", "2a", 0, 0.0363, 0], ["Co", "2b", 0.5, 0.4706, 0.0101], ["As", "2a", 0, 0.3471, 0.2889], ["As", "2b", 0.5, 0.1833, 0.7165]], "relaxed_in": "r²SCAN", "starting_structure": "a calculated one from the Open Quantum Materials Database"}, "ground_state": {"method": "r²SCAN", "program": "dft", "energy_above_hull_meV_per_atom": 83, "magnetic_order": "antiferromagnetic"}, "notes_on_the_results": {"notes": ["In the calculated order, spins are opposed in half of the Co–Co pairs at 2.69 Å and in half of the Mn–Mn pairs at 2.71 Å. The real crystal's pattern can be another.", "It isn't an altermagnet, since a translation takes one spin's atoms to the other's, which makes the two spins' bands the same at every k-point. Of the orders that were searched, the best altermagnet lies 18 meV per Mn or Co atom higher. That compares the best order of each sort on the structure and k-points of the search's rougher runs, and so leaves out what each gains by relaxing."]}}